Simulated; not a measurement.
{"formula": "YHf2Zn9", "space_group": "R-3m", "property": "plasma frequency and Fermi velocity", "method": {"name": "r²SCAN", "program": "The DFT code and BoltzTraP2 26.3.1", "known_error": "In our tests on 28 metals, its plasma frequencies missed the measured ones by 13% in the median and were mostly too high, most of all in the magnets Fe and FeSn, at 1.7 and 2.6 times the measured."}, "notes": ["BoltzTraP2 interpolated the bands from 290 irreducible k-points. The sums over the Fermi surface are at 300 K, without spin–orbit coupling. The plasma frequency is Drude's, unscreened. All electrons are taken to have one mean free path λ, which isn't calculated. Correlations that make electrons heavier are left out.", "These are the figures of the magnetic order that is given, and can change much with that order.", "The remaining notes are on the crystal's structure and ground state.", "r²SCAN can give a metal moments that are too large, or that the real one lacks, and can choose the wrong order."], "structure": {"cell": {"a": 5.207, "c": 24.908}, "sites": [["Y", "3a", 0, 0, 0], ["Hf", "6c", 0, 0, 0.1446], ["Zn", "3b", 0, 0, 0.5], ["Zn", "6c", 0, 0, 0.3352], ["Zn", "18h", 0.1631, 0.8369, 0.2481]], "relaxed_in": "r²SCAN", "starting_structure": "a calculated one from the Alexandria database"}, "values": {"plasma_frequency_eV": 4.2, "rms_fermi_velocity_1e5_m_per_s": 4.91, "resistivity_times_mean_free_path_1e-16_ohm_m2": 14.9, "lowest_plasma_frequency_eV": 4.19, "highest_plasma_frequency_eV": 4.22, "resistivity_times_mean_free_path_along_best_axis_1e-16_ohm_m2": 14.9, "resistivity_times_mean_free_path_along_worst_axis_1e-16_ohm_m2": 14.9, "spin_polarisation_of_current_percent": -1}, "ground_state": {"method": "r²SCAN", "program": "dft", "energy_above_hull_meV_per_atom": 0, "magnetic_order": "ferromagnetic"}, "notes_on_the_results": {"notes": ["The plasma frequency is 4.19 eV in the ab plane and 4.22 along c, with a root mean square of 4.20.", "The mean plasma frequency is 2.95 eV for the majority spin and 2.98 eV for the minority spin, which add in squares. In these sums the two spins have 0.20 and 0.26 states per eV and atom, with root-mean-square velocities of 5.24 and 4.63 × 10⁵ m/s. With one relaxation time, the current's spin polarisation is 1%, in favour of the minority spin."]}, "run_times": {"this_property": ["r²SCAN single point with band energies, 5 runs (12 atoms, 1,024 k-points, spin-polarised): from 32 s (bands at 48 k-points) to 62 s (bands at 320 k-points) on 16 vCPUs (AMD EPYC), summing to 3.8 min.", "BoltzTraP2, band interpolation and Boltzmann transport, 3 runs (12 atoms): from 6 s (12 bands, 48 irreducible k-points) to 7 s (12 bands, 290 irreducible k-points) on 4 vCPUs (AMD EPYC), summing to 19 s.", "Together these used 62 vCPU-minutes."]}}